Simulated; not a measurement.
{"formula": "Sr2LaFe2O7", "space_group": "I4/mmm", "property": "Bader charges", "method": {"name": "r²SCAN+U (U = 2.5 eV on Fe), with Bader's analysis of the density", "program": "our DFT code", "known_error": "In our tests on over 100 crystals, our DFT code's and VASP's mean charges of an element differed by 0.01 e in the median, and by about 0.3 e at most, in perchlorates, where our DFT code's match a calculation with all the electrons."}, "notes": ["Sites are numbered by element in the order of the structure's list, and are given only where an element's atoms differ by 0.05 e or more.", "A Bader charge is not an oxidation state: in a salt it's usually smaller, and in an alloy it also counts how the atoms share the space.", "Our own script averages the atoms' charges, and gives any maximum of the density on a bond between two like atoms of a non-metal or metalloid to those atoms.", "Electrons between the atoms, as in an electride, count as an atom's unless the density has a maximum there.", "The remaining notes are on the crystal's structure and ground state.", "r²SCAN+U can choose the wrong magnetic order, or give one to a crystal that really has none."], "caution": "The crystal's structure or ground state is in some doubt; see the notes after the results.", "structure": {"cell": {"a": 3.88, "c": 20.297}, "sites": [["Sr", "4e", 0, 0, 0.1838], ["La", "2a", 0, 0, 0], ["Fe", "4e", 0, 0, 0.401], ["O", "2b", 0, 0, 0.5], ["O", "4e", 0, 0, 0.3053], ["O", "8g", 0, 0.5, 0.0915]], "relaxed_in": "r²SCAN+U (U = 2.5 eV on Fe)", "starting_structure": "a calculated one, made by putting other elements into a structure from the Materials Project or the Crystallography Open Database and relaxing it with the learned potential PET-OMat"}, "values": {"mean_charges_e": {"Sr": 1.6, "La": 2.18, "Fe": 1.93, "O": -1.32}, "charges_of_unlike_sites_e": {"O1": -1.26, "O2": -1.39, "O3": -1.3}, "mean_basin_volumes_Å3": {"Sr": 16.4, "La": 17.1, "Fe": 6.8, "O": 12.8}}, "ground_state": {"method": "r²SCAN+U", "program": "our DFT code", "energy_above_hull_meV_per_atom": 7, "magnetic_order": "ferromagnetic", "kind_of_order_is_decided_in_this_method": false}, "notes_on_the_results": {"notes": ["The remaining notes are on the crystal's structure and ground state.", "The magnetic order is undecided, since the lowest states are too close to rank with confidence.", "The Fe ions lie on a symmetry axis and, by a rough count from the net moment, may have their d level partly filled, and no run started from a Jahn–Teller distortion that alternates from ion to ion. So r²SCAN+U could have missed a gap that needs such a distortion, or an order of the orbitals or charges.", "The crystal comes out as a metal with its U, which suits insulators: a U favours moments, and an order of charges or orbitals that would open a gap can be missed."]}, "run_times": {"this_property": ["Our DFT code, r²SCAN+U single point with Bader charges (12 atoms, 784 k-points, spin-polarised): 20 s on 16 vCPUs (AMD EPYC)."]}}